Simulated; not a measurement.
{"formula": "Nd2AlVO6", "space_group": "P2_1/c", "property": "magnetic ground state among collinear orders", "method": {"name": "r²SCAN+U (U = 1 eV on V)", "program": "our DFT code", "known_error": "On oxides and halides with a U in our tests, it told rightly whether a magnet has a net moment or is an antiferromagnet in 158 of 184, missed measured ordered moments by 0.3 μB on average, and gave an order to 10 of 11 that really have none. Its competing phases and elements may have used any of our builds. Put on one zero, their energies agreed within 0.13 meV per atom in nine of ten, but about one magnetic run in fifty ended in another state."}, "notes": ["The moments are spins alone, and a site's is that within a sphere whose radius is about 0.4 of its atom's shortest bond.", "Nd is calculated as trivalent, with its 4f electrons held in the core, so their moment and levels are left out. Its PAW file is pslibrary's, regenerated with an added f projector that was set by agreement with VASP.", "In our tests on oxides, the gap in r²SCAN with a U missed measured ones by 0.5 eV on average, and was about as often too wide as too narrow."], "caution": "Some of these results are doubtful; see the notes after them.", "structure": {"cell": {"a": 5.383, "b": 5.407, "c": 9.443, "beta": 124.67}, "sites": [["Nd", "4e", 0.2422, 0.0359, 0.7498], ["Al", "2a", 0, 0, 0], ["V", "2d", 0.5, 0, 0.5], ["O", "4e", 0.1728, 0.2222, 0.4601], ["O", "4e", 0.2377, 0.7128, 0.4608], ["O", "4e", 0.3134, 0.0139, 0.2394]], "relaxed_in": "r²SCAN+U (U = 1 eV on V)", "starting_structure": "a calculated one from the Alexandria database"}, "values": {"magnetic_order_without_4f_moments": "antiferromagnetic", "kind_of_order_is_decided_in_this_method": true, "net_moment_without_4f_moments_μB_per_formula_unit": 0.0, "site_moments_without_4f_moments_μB": {"V": [1.5, -1.5]}, "list_of_orders": [{"order": "the ground state's order (spins opposed in none of the V–V pairs at 5.38 Å, none at 5.41 Å and all at 5.44 Å)", "energy_meV_per_magnetic_atom": -3.0}, {"order": "spins opposed in none of the V–V pairs at 5.38 Å, none at 5.41 Å and half at 5.44 Å", "energy_meV_per_magnetic_atom": -1.5}, {"order": "spins opposed in all of the V–V pairs at 5.38 Å, none at 5.41 Å and half at 5.44 Å", "energy_meV_per_magnetic_atom": -1.4}, {"order": "spins opposed in none of the V–V pairs at 5.38 Å, all at 5.41 Å and half at 5.44 Å", "energy_meV_per_magnetic_atom": -1.2}, {"order": "parallel spins", "energy_meV_per_magnetic_atom": 0}]}, "ground_state": {"method": "r²SCAN+U", "program": "our DFT code", "energy_above_hull_meV_per_atom": 11}, "notes_on_the_results": {"notes": ["By their coarse meshes of k-points, the list's energies can be several meV off.", "Spins are parallel out to 5.41 Å, and opposed in all of the V–V pairs at 5.44 Å and in none at 7.63 Å. The spins form alternating (001) layers, 3.9 Å apart.", "This is the lowest state found from nine collinear starts. The list's distances and energies, per V, are from rougher runs with fewer k-points, on the structure relaxed from parallel spins. With the full k-points, and relaxed only where that promised a gain, this state lies 3.0 meV per V below parallel spins. Relaxing this order promised next to no gain, so its structure is the one to which the parallel start relaxed. The list leaves out further states, from −1.1 up.", "The electrons with a U may settle in several states, and this is the lowest that a search found in this cell."]}}